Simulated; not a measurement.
{"formula": "Rb2KAg3P2", "space_group": "R-3m", "property": "relaxed structure and formation energy", "method": {"name": "r²SCAN+rVV10", "program": "dft"}, "notes": ["A learned potential took the relaxation's first steps, and DFT finished it. No distortion of lower symmetry was looked for, except any that an order of spins or orbitals brings, so the crystal may be unstable against one.", "The hull is built from a list of measured and predicted phases of these elements, in the same method. Most of those were relaxed by a learned potential and then loosely by DFT, which in a few left the potential's cell as it was.", "In our tests the cohesive energies of 22 transition metals missed by 0.4 eV per atom on average, and a compound carries its elements' errors in proportion.", "The formation energy is relative to bcc Rb, bcc K, fcc Ag and black P (measured enthalpies usually start from red P or else from white P, which lies higher).", "Our list of phases has no other structure of this formula, so none was compared.", "The gap in r²SCAN+rVV10 is typically 20 to 30% too narrow, by our tests."], "values": {"formation_energy_eV_per_atom": -0.365, "energy_above_hull_meV_per_atom": 29, "cohesive_energy_eV_per_atom": 2.76, "band_gap_eV": 1.62, "gap_is_direct": true, "least_direct_gap_eV": 1.62, "density_g_per_cm3": 4.5, "volume_Å3_per_atom": 27.49, "magnetic_order": "none", "dimensions_of_bonding": 3, "is_polar": false, "nearest_neighbours_Å": {"Ag–P": 2.45, "Rb–P": 3.32, "Rb–K": 3.81}, "neighbours": {"Rb": "4 P (1 at 3.32 and 3 at 3.49 Å), 6 Ag at 3.59 Å and 3 K at 3.81 Å", "K": "6 Rb at 3.81 Å, 6 Ag at 3.90 Å and 6 P at 3.91 Å [KP₆ octahedron, angles 79 to 101°]", "Ag": "2 P at 2.45 Å (180° apart), 4 Ag at 3.02 Å, 4 Rb at 3.59 Å and 2 K at 3.90 Å", "P": "3 Ag at 2.45 Å, 4 Rb (1 at 3.32 and 3 at 3.49 Å) and 3 K at 3.91 Å"}, "shortest_distances_of_other_pairs_Å": {"Rb–Rb": 3.88}, "lowest_mixture_of_other_formulas": [{"formula": "Rb3Ag3P2", "space_group": "R-3m", "share_of_atoms": 0.5, "formation_energy_eV_per_atom": -0.384, "structure_is_from": "OQMD"}, {"formula": "RbK2Ag3P2", "space_group": "R-3m", "share_of_atoms": 0.5, "formation_energy_eV_per_atom": -0.403, "structure_is_from": "OQMD"}], "energy_above_that_mixture_meV_per_atom": 29}, "structure": {"cell": {"a": 6.032, "c": 20.938}, "sites": [["Rb", "6c", 0, 0, 0.4073], ["K", "3a", 0, 0, 0], ["Ag", "9d", 0.5, 0, 0.5], ["P", "6c", 0, 0, 0.249]], "relaxed_in": "r²SCAN+rVV10", "before_relaxation": {"source": "a calculated one, made by putting other elements into a structure from the Materials Project or the Crystallography Open Database and relaxing it with the learned potential PET-OMat", "space_group": "R-3m", "cell": {"a": 6.308, "c": 20.747}, "sites": [["Rb", "6c", 0, 0, 0.4067], ["K", "3a", 0, 0, 0], ["Ag", "9d", 0.5, 0, 0.5], ["P", "6c", 0, 0, 0.2458]]}}, "notes_on_the_results": {"notes": ["No moments survive from a start with parallel spins.", "The band gap is direct, at the zone-boundary point k = (0, 0, 1.5). Here k is in the reciprocal axes of the conventional cell."], "on_the_method": {"known_error": "On compounds with a large volume per atom in our tests, it missed measured formation enthalpies by 0.06 eV per atom and volumes by 1.7% on average. Its competing phases and elements may have used any of our builds. Put on one zero, their energies agreed within 0.13 meV per atom in nine of ten, but about one magnetic run in fifty ended in another state."}}, "run_times": {"relaxation_and_ground_state": ["The learned potential PET-MAD, first guess at the structure, which DFT may not use (8 atoms): 12 s on 4 vCPUs (AMD EPYC).", "r²SCAN+rVV10 single point, 2 runs (8 atoms): 5 s (196 k-points) and 21 s (50 k-points, spin-polarised) on 4 vCPUs.", "r²SCAN+rVV10 relaxation (8 atoms, 50 k-points, 5 steps): 6 s on 4 vCPUs (AMD EPYC).", "r²SCAN+rVV10 single point with band energies, 2 runs (8 atoms, 50 k-points): 4 s (bands at 12 k-points) and 9 s (bands at 48 k-points) on 4 vCPUs (AMD EPYC 9R45).", "Together these used 3.8 vCPU-minutes."]}}